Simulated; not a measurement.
{"formula": "Y2CoIrZn", "space_group": "Imm2", "property": "relaxed structure and formation energy", "method": {"name": "r²SCAN", "program": "dft", "known_error": "On magnetic metals in our tests, it missed measured formation enthalpies by 0.08 eV per atom and volumes by 2% on average. Its competing phases and elements may have used any of our builds. Put on one zero, their energies agreed within 0.13 meV per atom in nine of ten, but about one magnetic run in fifty ended in another state."}, "notes": ["A learned potential took the relaxation's first steps, and DFT finished it. No distortion of lower symmetry was looked for, except any that an order of spins or orbitals brings, so the crystal may be unstable against one.", "The values with spin–orbit coupling rest on a further run, with no atom moved and the spins started along c. All the others leave it out.", "The hull is built from a list of measured and predicted phases of these elements, in the same method. Most of those were relaxed by a learned potential and then loosely by DFT, which in a few left the potential's cell as it was.", "In our tests the cohesive energies of 22 transition metals missed by 0.4 eV per atom on average, and a compound carries its elements' errors in proportion.", "The states at the Fermi level are averaged over about 0.1 eV.", "Our list of phases has no other structure of this formula, so none was compared.", "r²SCAN puts the magnetic metals Cr, Fe and Co too low in energy beside many of their compounds, so one that has been made can seem unstable, most of all where that element is among its competing phases. In our tests, the formation energies of CoSb, Co₂P, Zr₂Co, HfCo₂, FeGe, FeSi and Cr₃Si lay about 0.1 to 0.2 eV per atom above measured ones, but those of Pt's alloys with Cr or Fe (CrPt₃, FePt, FePt₃ and Fe₃Pt) lay about as far below.", "r²SCAN can give a metal moments that are too large, or that the real one lacks, and can choose the wrong order."], "values": {"formation_energy_eV_per_atom": -0.525, "energy_above_hull_meV_per_atom": 43, "cohesive_energy_eV_per_atom": 4.84, "band_gap_eV": 0.0, "states_at_fermi_level_per_eV_per_atom": 0.45, "unenhanced_sommerfeld_coefficient_mJ_per_K2_per_mol_of_atoms": 1.07, "density_g_per_cm3": 8.49, "volume_Å3_per_atom": 19.33, "magnetic_order": "antiferromagnetic", "kind_of_order_is_decided_in_this_method": true, "net_moment_μB_per_formula_unit": 0.0, "formation_energy_with_spin_orbit_eV_per_atom": -0.52, "band_gap_with_spin_orbit_eV": 0.0, "states_at_fermi_level_with_spin_orbit_per_eV_per_atom": 0.41, "dimensions_of_bonding": 3, "is_polar": true, "nearest_neighbours_Å": {"Co–Ir": 2.42, "Co–Zn": 2.56, "Y–Co": 2.85}, "neighbours": {"Y": "3 Co (1 at 2.85 and 2 at 3.00 Å), 3 Ir (1 at 2.93 and 2 at 2.94 Å), 4 Zn (2 at 3.21, 1 at 3.25 and 1 at 3.28 Å) and 5 Y (1 at 3.44 and 4 at 3.55 Å)", "Co": "1 Ir at 2.42 Å, 2 Zn at 2.56 Å and 6 Y (2 at 2.85 and 4 at 3.00 Å)", "Ir": "1 Co at 2.42 Å, 2 Zn at 2.68 Å and 6 Y (2 at 2.93 and 4 at 2.94 Å)", "Zn": "2 Co at 2.56 Å, 2 Ir at 2.68 Å and 8 Y (4 at 3.21, 2 at 3.25 and 2 at 3.28 Å)"}, "lowest_mixture_of_other_formulas": [{"formula": "Y5Ir3", "space_group": "P4/ncc", "share_of_atoms": 0.384, "formation_energy_eV_per_atom": -0.832, "structure_is_from": "the Materials Project"}, {"formula": "YZn2", "space_group": "Imma", "share_of_atoms": 0.258, "formation_energy_eV_per_atom": -0.453, "structure_is_by_analogy": true}, {"formula": "YCo11", "space_group": "I4_1/amd", "share_of_atoms": 0.218, "formation_energy_eV_per_atom": -0.06, "structure_is_from": "our own calculations"}, {"formula": "Y2Ir2Zn", "space_group": "Immm", "share_of_atoms": 0.141, "formation_energy_eV_per_atom": -0.843, "structure_is_from": "OQMD"}], "energy_above_that_mixture_meV_per_atom": 43}, "structure": {"cell": {"a": 4.198, "b": 8.29, "c": 5.554}, "sites": [["Y", "4d", 0, 0.2928, 0], ["Co", "2a", 0, 0, 0.2679], ["Ir", "2a", 0, 0, 0.7035], ["Zn", "2b", 0, 0.5, 0.5033]], "relaxed_in": "r²SCAN", "before_relaxation": {"source": "a calculated one from the Open Quantum Materials Database", "space_group": "Imm2", "cell": {"a": 4.138, "b": 8.295, "c": 5.639}, "sites": [["Y", "4d", 0, 0.2941, 0], ["Co", "2a", 0, 0, 0.2711], ["Ir", "2a", 0, 0, 0.7098], ["Zn", "2b", 0, 0.5, 0.5124]]}}, "notes_on_the_results": {"notes": ["The formation energy is relative to hcp Y (ferromagnetic in r²SCAN, unlike the real metal; the moments lower that metal by about 40 meV per Y atom), ferromagnetic fcc Co (lower in r²SCAN than its usual form), fcc Ir and hcp Zn."]}, "run_times": {"relaxation_and_ground_state": ["The learned potential PET-OMat, first guess at the structure, which DFT may not use (5 atoms): 10 s on 4 vCPUs (AMD EPYC).", "r²SCAN single point, 6 runs: from 11 s (5 atoms, 432 k-points, light settings) to 50 s (5 atoms, 864 k-points, spin-polarised) on 4 vCPUs (AMD EPYC), summing to 2.7 min.", "r²SCAN single point, 5 runs (10 atoms, spin-polarised): from 15 s (216 k-points, light settings) to 28 s (432 k-points) on 16 vCPUs (AMD EPYC), summing to 1.7 min.", "r²SCAN relaxation, 3 runs (spin-polarised): from 20 s (5 atoms, 576 k-points, 5 steps) to 31 s (10 atoms, 432 k-points, 3 steps) on 16 vCPUs (AMD EPYC), summing to 76 s.", "r²SCAN single point with band energies (10 atoms, 432 k-points, bands at 294 k-points, spin-polarised): 50 s on 16 vCPUs (AMD EPYC).", "r²SCAN single point with density of states (10 atoms, 147 k-points, 1,176-point k-mesh for the density of states, spin-polarised): 34 s on 16 vCPUs (AMD EPYC).", "r²SCAN+SOC single point with density of states (10 atoms, 147 k-points, 1,176-point k-mesh for the density of states): 92 s on 16 vCPUs (AMD EPYC).", "Together these used 1.8 vCPU-hours."]}}